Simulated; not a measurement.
{"formula": "ZnUO4", "space_group": "Cmmm", "property": "refractive index and optical absorption", "method": {"name": "r²SCAN with spin–orbit coupling, by independent particles, with the shift that would give HSE06's gap without the coupling, and without excitons, local fields or phonons", "program": "dft", "known_error": "In our tests it missed 15 measured gaps of compounds of Tl, Pb or Bi by 0.4 eV on average, mostly too low, and eight refractive indices were 4% too high."}, "notes": ["Each transition is smeared by 0.1 eV, which limits how well an onset is placed.", "The remaining notes are on the crystal's structure and ground state.", "Where empty 5f levels set the gap, that in r²SCAN can be far narrower than a hybrid functional's, and we haven't tested it against measurement.", "With spin–orbit coupling a gap in r²SCAN is usually too narrow, so it needn't be nearer the real one than the gap without."], "caution": "Some of these results are doubtful; see the notes after them.", "values": {"refractive_index_at_long_wavelengths": 2.17, "electronic_permittivity": 4.69, "refractive_index_at_589_nm": 2.24, "refractive_index_at_589_nm_by_polarisation": {"along a": 2.29, "along b": 2.07, "along c": 2.34}, "birefringence_at_long_wavelengths": 0.233, "birefringence_at_589_nm": 0.264, "abbe_number": 21, "onset_of_direct_absorption_at_1_per_μm_eV": 3.58, "onset_above_band_gap_eV": 0.15, "onset_of_direct_absorption_at_10_per_μm_eV": 3.86, "direct_absorption_at_589_nm_per_μm": 0, "efficiency_of_an_ideal_solar_cell_0.5_μm_thick_by_direct_absorption_percent": 1.0}, "structure": {"cell": {"a": 6.578, "b": 6.469, "c": 3.528}, "sites": [["Zn", "2a", 0, 0, 0], ["U", "2c", 0.5, 0, 0.5], ["O", "4h", 0.2062, 0, 0.5], ["O", "4i", 0, 0.3026, 0]], "relaxed_in": "r²SCAN", "starting_structure": "a guess, made by putting other elements into another crystal's structure, and relaxing or resizing it with learned potentials"}, "ground_state": {"method": "r²SCAN", "program": "dft", "energy_above_hull_meV_per_atom": 0, "magnetic_order": "none"}, "notes_on_the_results": {"notes": ["Every transition is moved up by 1.65 eV, which without the coupling would make the least direct gap 3.77 eV, as in HSE06. The coupling narrows r²SCAN's least direct gap by 0.32 eV, to 1.81 eV, which the shift makes 3.45 eV. It narrows r²SCAN's band gap by 0.26 eV, and the same change turns the 3.68 eV in HSE06 into 3.43 eV.", "Some polarisation reaches 1 per μm at 3.54 eV, and at 3.67 eV all of them do, a spread of 0.13 eV. By axis, it is first reached at 3.67 eV along a, 3.58 eV along b and 3.54 eV along c.", "Up to 10 eV, the mean ε₂, smoothed by 0.1 eV, has peaks of 2.3 at 4.3 eV, 4.1 at 4.9 eV and 6.1 at 8.5 eV.", "Without the coupling, by the same functional and shift, absorption would reach 1 per μm at 3.87 eV, which is 0.19 eV above its band gap of 3.68 eV; the spread between polarisations would be 0.20 eV; the index at 589 nm would be 2.25; the Abbe number would be 22.3; a film's efficiency would be 0.2%.", "With an empty 5f shell, the real absorption can begin far under HSE06's gap. UO₃'s begins about 1 eV under it (Wei et al., Chem. Sci. 16, 6744, 2025), and uranyl salts absorb from 2.5 eV (Skrodzki et al., Sci. Rep. 8, 11629, 2018), though our HSE06 gives UO₂F₂ a gap of 5.0 eV. r²SCAN misplaces the f levels of uranium, so the transitions from or to them are unreliable."]}, "run_times": {"this_property": ["r²SCAN single point (6 atoms, 120 k-points): 4 s on 4 vCPUs (AMD EPYC).", "HSE06 single point with band energies (6 atoms, 128 k-points, bands at 2 k-points): 21 s on 16 vCPUs (AMD EPYC).", "r²SCAN+SOC single point with band energies (6 atoms, 120 k-points, with a search for the band edges over many further k-points): 7 s on 16 vCPUs (AMD EPYC).", "r²SCAN+SOC single point with independent-particle optics (6 atoms, 216 k-points, 27,000-point k-mesh for the optics, 60 empty bands): 15 min on 32 vCPUs (AMD EPYC).", "r²SCAN single point with independent-particle optics (6 atoms, 216 k-points, 27,000-point k-mesh for the optics, 55 bands): 63 s on 16 vCPUs (AMD EPYC).", "r²SCAN single point with independent-particle optics (6 atoms, 200 k-points, 100-point k-mesh for the optics, 55 bands, k·p interpolation between the k-points): 31 s on 4 vCPUs (AMD EPYC).", "Together these used 8.2 vCPU-hours."]}}